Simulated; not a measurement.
{"formula": "Cu2AuSiS4", "space_group": "I-42m", "property": "Mössbauer parameters", "of": {"nucleus": "197Au"}, "method": {"name": "r²SCAN", "program": "dft", "known_error": "Those of linear gold(I) were 11 to 38% too small, and those of square-planar gold(III) up to 1.9 mm/s off, most of all where the measured one is near zero."}, "notes": ["Spin–orbit coupling is left out, which can move the gradients at and beside Au. In our tests it moved some heavy elements' by next to nothing, and Bi's in Bi₂Se₃ by over half.", "The line was fitted to shifts from −1.47 to +2.45 mm/s, so one outside that range may be further off."], "values": {"sites": {"Au": {"isomer_shift_mm_per_s": null, "quadrupole_splitting_mm_per_s": 1.08, "Vzz_1e21_V_per_m2": 10.2, "asymmetry": 0, "Vzz_axis": "along c"}}}, "structure": {"cell": {"a": 5.423, "c": 10.081}, "sites": [["Cu", "4d", 0, 0.5, 0.25], ["Au", "2a", 0, 0, 0], ["Si", "2b", 0, 0, 0.5], ["S", "8i", 0.2235, 0.2235, 0.3726]], "relaxed_in": "r²SCAN", "starting_structure": "a calculated one from the Alexandria database"}, "ground_state": {"method": "r²SCAN", "program": "dft", "energy_above_hull_meV_per_atom": 67, "magnetic_order": "none"}, "notes_on_the_results": {"notes": ["The parameters are for atoms at rest. Velocities are for the γ ray of 77.3 keV. The splitting has the sign of eQVzz, for the ground level's tabulated quadrupole moment Q of +547 mb (Stone, IAEA, INDC(NDS)-0833, 2021).", "At Au the isomer shift comes out as −1.94 mm/s.", "By Löwdin's projections in the DFT code, Au's d orbitals hold 9.70 electrons, and dxy + dx²−y² − (dxz + dyz)/2 − dz² is −0.09, with z along the axis of Vzz. These counts move charge from anions to cations, so they compare only between sites with like neighbours, and to about 0.03 electron. A positive imbalance makes Vzz more positive, but uneven p orbitals, which aren't counted, often outweigh it.", "The isomer shift is against a source in Pt, from the density at the nucleus by a straight line that is fitted to the measured shifts of 12 sites. It misses those by nearly a fifth of their range, so the shift isn't given as a value."]}, "run_times": {"this_property": ["r²SCAN single point with electric field gradients (8 atoms, 15×15×15 k-mesh): 2.5 min on 4 vCPUs (Intel Xeon).", "r²SCAN single point with electric field gradients on a coarser k-mesh as a check (8 atoms, 1,600 k-points): 91 s on 4 vCPUs (Intel Xeon).", "r²SCAN single point (8 atoms, 600 k-points): 25 s on 4 vCPUs (Intel Xeon).", "Together these used 18 vCPU-minutes."]}}